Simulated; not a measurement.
{"formula": "CrIrPd2", "space_group": "P4/mmm", "property": "relaxed structure and formation energy", "method": {"name": "r²SCAN", "program": "dft", "known_error": "On magnetic metals in our tests, it missed measured formation enthalpies by 0.08 eV per atom and volumes by 2% on average. Its competing phases and elements may have used any of our builds. Put on one zero, their energies agreed within 0.13 meV per atom in nine of ten, but about one magnetic run in fifty ended in another state."}, "notes": ["A learned potential took the relaxation's first steps, and DFT finished it. No distortion of lower symmetry was looked for, except any that an order of spins or orbitals brings, so the crystal may be unstable against one.", "The values with spin–orbit coupling rest on a further run, with no atom moved and the spins started along c. All the others leave it out.", "The hull is built from a list of measured and predicted phases of these elements, in the same method. Most of those were relaxed by a learned potential and then loosely by DFT, which in a few left the potential's cell as it was.", "In our tests the cohesive energies of 22 transition metals missed by 0.4 eV per atom on average, and a compound carries its elements' errors in proportion.", "The states at the Fermi level are averaged over about 0.1 eV.", "Our list of phases has no other structure of this formula, so none was compared.", "r²SCAN puts the magnetic metals Cr, Fe and Co too low in energy beside many of their compounds, so one that has been made can seem unstable, most of all where that element is among its competing phases. In our tests, the formation energies of CoSb, Co₂P, Zr₂Co, HfCo₂, FeGe, FeSi and Cr₃Si lay about 0.1 to 0.2 eV per atom above measured ones, but those of Pt's alloys with Cr or Fe (CrPt₃, FePt, FePt₃ and Fe₃Pt) lay about as far below.", "r²SCAN can give a metal moments that are too large, or that the real one lacks, and can choose the wrong order."], "structure": {"cell": {"a": 3.848, "c": 3.887}, "sites": [["Cr", "1a", 0, 0, 0], ["Ir", "1c", 0.5, 0.5, 0], ["Pd", "2e", 0, 0.5, 0.5]], "relaxed_in": "r²SCAN", "before_relaxation": {"source": "a guess, made by putting other elements into a known structure and scaling its cell", "space_group": "P4/mmm", "cell": {"a": 3.948, "c": 3.771}, "sites": [["Cr", "1a", 0, 0, 0], ["Ir", "1c", 0.5, 0.5, 0], ["Pd", "2e", 0, 0.5, 0.5]]}}, "values": {"formation_energy_eV_per_atom": -0.039, "energy_above_hull_meV_per_atom": 152, "cohesive_energy_eV_per_atom": 4.74, "band_gap_eV": 0.0, "states_at_fermi_level_per_eV_per_atom": 1.08, "unenhanced_sommerfeld_coefficient_mJ_per_K2_per_mol_of_atoms": 2.54, "density_g_per_cm3": 13.18, "volume_Å3_per_atom": 14.39, "magnetic_order": "antiferromagnetic", "kind_of_order_is_decided_in_this_method": true, "net_moment_μB_per_formula_unit": 0.0, "formation_energy_with_spin_orbit_eV_per_atom": -0.041, "band_gap_with_spin_orbit_eV": 0.0, "states_at_fermi_level_with_spin_orbit_per_eV_per_atom": 1.03, "dimensions_of_bonding": 3, "is_polar": false, "nearest_neighbours_Å": {"Cr–Ir": 2.72, "Pd–Pd": 2.72}, "neighbours": {"Cr": "4 Ir at 2.72 Å and 8 Pd at 2.73 Å [cuboctahedron]", "Ir": "4 Cr at 2.72 Å and 8 Pd at 2.73 Å [cuboctahedron]", "Pd": "4 Pd at 2.72 Å, 4 Cr at 2.73 Å and 4 Ir at 2.73 Å [cuboctahedron]"}, "shortest_distances_of_other_pairs_Å": {"Cr–Cr": 3.85, "Ir–Ir": 3.85}, "lowest_mixture_of_other_formulas": [{"formula": "CrPd3", "space_group": "Pm-3m", "share_of_atoms": 0.667, "formation_energy_eV_per_atom": -0.161, "structure_is_from": "the Materials Project"}, {"formula": "CrIr3", "space_group": "Pm-3m", "share_of_atoms": 0.333, "formation_energy_eV_per_atom": -0.249, "structure_is_from": "the Materials Project"}], "energy_above_that_mixture_meV_per_atom": 152}, "notes_on_the_results": {"notes": ["The formation energy is relative to antiferromagnetic bcc Cr, fcc Ir and fcc Pd (ferromagnetic in r²SCAN, unlike the real metal; the moments lower that metal by about 10 meV per Pd atom)."]}, "run_times": {"relaxation_and_ground_state": ["The learned potential PET-OMat, first guess at the structure, which DFT may not use (4 atoms): 7 s on 4 vCPUs (AMD EPYC).", "r²SCAN single point, 2 runs (4 atoms, spin-polarised): 7 s (150 k-points) and 14 s (686 k-points, light settings) on 4 vCPUs (AMD EPYC).", "r²SCAN relaxation (4 atoms, 640 k-points, spin-polarised, 5 steps): 12 s on 4 vCPUs (AMD EPYC).", "r²SCAN relaxation, 3 runs (spin-polarised): from 8 s (8 atoms, 7×7×7 k-mesh, 4 steps) to 16 s (4 atoms, 3,456 k-points, 5 steps) on 16 vCPUs (AMD EPYC), summing to 36 s.", "r²SCAN single point, 9 runs (spin-polarised): from 6 s (4 atoms, 700 k-points, light settings) to 20 s (8 atoms, 9×9×9 k-mesh) on 4 vCPUs (AMD EPYC), summing to 97 s.", "r²SCAN single point with band energies (8 atoms, 9×9×9 k-mesh, bands at 163 k-points, spin-polarised): 18 s on 16 vCPUs (AMD EPYC).", "r²SCAN single point with density of states (8 atoms, 6×6×6 k-mesh, 12×12×12 k-mesh for the density of states, spin-polarised): 13 s on 16 vCPUs (AMD EPYC).", "r²SCAN+SOC single point with density of states (8 atoms, 6×6×6 k-mesh, 12×12×12 k-mesh for the density of states): 27 s on 16 vCPUs (AMD EPYC).", "Together these used 34 vCPU-minutes."]}}